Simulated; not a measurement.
{"formula": "Y2PdSi3", "space_group": "Imm2", "property": "electric field gradients and quadrupole couplings", "method": {"name": "r²SCAN", "program": "our DFT code", "known_error": "In our tests on 74 crystals, 83 quadrupole couplings of various elements lay typically 10% from the measured ones, and within 25% four times in five, though small ones can be far off."}, "notes": ["The gradients are for atoms at rest. Vzz is the tensor's principal value of largest size. A coupling is the size of eQVzz/h, for the isotope's tabulated quadrupole moment Q (Stone, IAEA, INDC(NDS)-0833, 2021). A site's number counts its element's sites in the structure's order.", "The gradient at Pd is what is left of large parts that cancel. In our repeats of gradients over 0.3 × 10²¹ V/m² that passed our other checks, our DFT code's and VASP's sizes differed by over a quarter at 3 of 36 sites of Pd and 12 of 55 of Pt."], "caution": "Some of these results are doubtful; see the notes after them.", "structure": {"cell": {"a": 3.947, "b": 4.145, "c": 14.227}, "sites": [["Y", "2a", 0, 0, 0], ["Y", "2b", 0, 0.5, 0.26], ["Pd", "2a", 0, 0, 0.5898], ["Si", "2a", 0, 0, 0.4256], ["Si", "2b", 0, 0.5, 0.6706], ["Si", "2b", 0, 0.5, 0.8339]], "relaxed_in": "r²SCAN", "starting_structure": "a guess, made by putting other elements into another crystal's structure, and relaxing or resizing it with learned potentials"}, "values": {"sites": {"Y1": {"Vzz_1e21_V_per_m2": 2.86, "asymmetry": 0.65}, "Y2": {"Vzz_1e21_V_per_m2": 1.43, "asymmetry": 0.46}, "Pd": {"Vzz_1e21_V_per_m2": 10.8, "asymmetry": 0.18, "Vzz_axis": "along a", "isotope": "105Pd", "quadrupole_coupling_size_MHz": 173, "highest_NQR_line_MHz": 51.5}, "Si1": {"Vzz_1e21_V_per_m2": 2.17, "asymmetry": 0.45}, "Si2": {"Vzz_1e21_V_per_m2": 2.21, "asymmetry": 0.74}, "Si3": {"Vzz_1e21_V_per_m2": 1.67, "asymmetry": 0.71}}}, "ground_state": {"method": "r²SCAN", "program": "our DFT code", "energy_above_hull_meV_per_atom": 56, "magnetic_order": "none"}, "notes_on_the_results": {"notes": ["By Löwdin's projections, Pd's d orbitals hold 9.29 electrons, and dxy + dx²−y² − (dxz + dyz)/2 − dz² is −0.12, with z along the axis of Vzz. These counts move charge from anions to cations, so they compare only between sites with like neighbours, and to about 0.03 electron. A positive imbalance makes Vzz more positive, but uneven p orbitals, which aren't counted, often outweigh it.", "At Y1, Y2, Si1, Si2 and Si3, a coarser mesh of k-points may change the gradient by up to a quarter, or by 0.04 × 10²¹ V/m² where it is small.", "The remaining notes are on the crystal's structure and ground state.", "The crystal lies 56 meV per atom above another structure of this formula, one from the Materials Project in space group P6/mmm."]}, "run_times": {"this_property": ["Our DFT code, r²SCAN single point with electric field gradients, 2 runs (6 atoms): 24 s (1,728 k-points) and 34 s (3,456 k-points) on 16 vCPUs (Intel Xeon).", "Our DFT code, r²SCAN single point (6 atoms, 800 k-points): 34 s on 4 vCPUs (Intel Xeon).", "Together these used 18 vCPU-minutes."]}}